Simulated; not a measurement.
{"pair": "Cs–Au", "atomic_numbers": [55, 79], "series": ["Short-range repulsion between Cs and another atom", "Short-range repulsion between Au and another atom"], "about": "The energy of two neutral atoms as they're pushed together, over that of the separate atoms in the same method. It sets how an ion scatters and slows in plasma etching, sputtering and implantation. Each value is that of the lowest electronic state found with the nuclei at rest. A real collision can be too fast to stay in that state, and can eject electrons, and in a solid the neighbours change the last few eV.", "method": "All-electron calculations in PySCF, spin-unrestricted, with scalar relativity (spin-free X2C), Gaussian nuclei, density fitting and no spin–orbit coupling. The basis is Dyall's uncontracted all-electron triple-zeta one, to which we added even-tempered diffuse functions, and d and f functions in its gaps. It has no counterpoise correction. Of the functionals, r²SCAN is the main one, and only ωB97M-V has a term for dispersion.", "search": "At each distance r²SCAN searched the spins and the numbers of filled σ, π, δ and φ orbitals, in the like double-zeta basis, with real orbitals and the symmetry C2v. It moved one electron at a time, tried the neighbouring distances' configurations and orbitals, and tried opposite spins on the two atoms. The other methods ranked up to twelve of its configurations within 2 eV of its lowest, in that basis. Its own lowest few and each of theirs were then run in the triple-zeta basis, where each method gives its lowest. They all start from r²SCAN's orbitals, so they can miss a state that it puts higher or lacks, as where Hartree–Fock would part the two spins further, or slide into another of the same symmetry. No solution's stability was tested, so one may be a saddle point, and too high. For each free atom, up to eight within 2 eV were run in every method. A d-block atom was also run from every high-spin filling of its s and d orbitals, and of their hybrids. Under about 100 eV, Hartree–Fock then made a like search of its own for the pair, and gives the lower of its two results. MP2 and CCSD(T) weren't run on that search's states.", "correlated_methods": "CCSD(T) is unrestricted MP2 in the triple-zeta basis, plus the difference between CCSD(T) and MP2 in the double-zeta one, without its highest empty orbitals. For the pair it's the lowest over the configurations that are lowest in r²SCAN, ωB97M-V or MP2. A run with an amplitude over 0.6 has broken down, and isn't counted, for the pair or for an atom. CCSD(T) also needs the same Hartree–Fock determinant in both bases. So under 100 eV it isn't given where a jump in the difference between their MP2 correlation energies suggests otherwise, as at about 0.2% of points. MP2 and CCSD(T) correlate the outer 20 of the 134 electrons, and are given only at distances where a gap still lies between those and the rest. In MP2 tests of four heavy pairs that freeze shallow shells, that raised the repulsion by up to 4% at 20 to 110 eV, and by up to 16% at a few eV.", "formulas": "ZBL, Kr–C and Molière aren't calculations of this pair. They're the general screened Coulomb formulas that simulators of sputtering and implantation use, with the last two on Firsov's screening length, as in SDTrimSP's manual (Mutzke et al., report IPP 2019-02).", "numerical_checks": "A sample of 89 pairs was searched again, about twice as widely. Atoms with open d shells are the hardest to search, and there is one such atom in 39 of those pairs, and two in 14. Of the sample's 1845 distances, the second search was over 0.05 eV lower at 5 (at worst by 0.08 eV, for Mg–La at 2.2 Å, or 4% of its energy of 2.11 eV), and the first at 4 (at worst by 0.12 eV, for Br–Zr at 2 Å, or 7.1% of its energy of -1.67 eV). At 24 test geometries of 12 pairs, a much finer grid, exact integrals on the same density, and dropping fewer nearly dependent functions each moved r²SCAN's repulsion by at most 0.004 eV, and at most 0.7%.", "lab_check": "This sort of pair hasn't been checked against measurements, which we have only for pairs of noble gases. Pairs of noble gases missed our check against 26 curves of 14 pairs, which were fitted to the scattering of fast beams between 1954 and 1974, and mostly come from one review (Leonas, Sov. Phys. Usp. 15, 266 (1973)). At the middles of those curves, from 0.4 to 78 eV, r²SCAN's closest approach is off by a mean 5.4% (the mark was 5%, the signed mean is +3.7% and the worst 13%), CCSD(T)'s by 5.4% and the ZBL formula's by 9.7%. In its changes between pairs, of a mean 0.61 Å, r²SCAN is off by 21% (the mark was a third), with the right sign in 219 of the 222 over 0.1 Å.", "doubts": ["Some of these results are doubtful; see the notes after them."], "free_atoms_in_r²SCAN": {"Cs": {"spin": 1, "highest_filled_level_eV": -2.32}, "Au": {"spin": 1, "highest_filled_level_eV": -6.33}}, "energies_eV": [{"distance_Å": 0.4, "r²SCAN": 9107.1, "LDA": 9085.0, "PBE0": 9102.2, "ωB97M-V": 9107.1, "Hartree–Fock": 9118.7, "ZBL": 10172.2, "Kr–C": 8741.2, "Molière": 10664.8}, {"distance_Å": 0.45, "r²SCAN": 6375.0, "LDA": 6356.6, "PBE0": 6371.9, "ωB97M-V": 6376.1, "Hartree–Fock": 6388.1, "MP2": 6383.9, "CCSD(T)": 6384.8, "ZBL": 7150.6, "Kr–C": 6059.6, "Molière": 7676.5}, {"distance_Å": 0.5, "r²SCAN": 4620.1, "LDA": 4603.7, "PBE0": 4618.1, "ωB97M-V": 4621.9, "Hartree–Fock": 4635.6, "MP2": 4630.1, "CCSD(T)": 4631.5, "ZBL": 5142.5, "Kr–C": 4297.0, "Molière": 5607.8}, {"distance_Å": 0.6, "r²SCAN": 2581.9, "LDA": 2568.3, "PBE0": 2581.3, "ωB97M-V": 2584.7, "Hartree–Fock": 2601.4, "MP2": 2594.2, "CCSD(T)": 2595.8, "ZBL": 2803.9, "Kr–C": 2279.1, "Molière": 3088.9}, {"distance_Å": 0.7, "r²SCAN": 1495.0, "LDA": 1484.3, "PBE0": 1495.3, "ωB97M-V": 1497.9, "Hartree–Fock": 1513.8, "MP2": 1503.6, "CCSD(T)": 1506.7, "ZBL": 1612.0, "Kr–C": 1274.5, "Molière": 1752.9}, {"distance_Å": 0.8, "r²SCAN": 905.4, "LDA": 897.0, "PBE0": 905.8, "ωB97M-V": 907.9, "Hartree–Fock": 920.5, "MP2": 912.5, "CCSD(T)": 914.3, "ZBL": 964.3, "Kr–C": 739.8, "Molière": 1015.9}, {"distance_Å": 0.9, "r²SCAN": 566.7, "LDA": 559.0, "PBE0": 566.8, "ωB97M-V": 568.6, "Hartree–Fock": 579.9, "MP2": 572.0, "CCSD(T)": 573.8, "ZBL": 595.5, "Kr–C": 441.0, "Molière": 598.2}, {"distance_Å": 1.0, "r²SCAN": 356.7, "LDA": 350.7, "PBE0": 356.8, "ωB97M-V": 358.0, "Hartree–Fock": 366.9, "MP2": 360.5, "CCSD(T)": 361.9, "ZBL": 377.9, "Kr–C": 268.0, "Molière": 356.7}, {"distance_Å": 1.1, "r²SCAN": 226.1, "LDA": 221.6, "PBE0": 226.2, "ωB97M-V": 227.0, "Hartree–Fock": 233.6, "MP2": 228.8, "CCSD(T)": 229.8, "ZBL": 245.6, "Kr–C": 165.2, "Molière": 214.8}, {"distance_Å": 1.2, "r²SCAN": 144.8, "LDA": 141.3, "PBE0": 144.9, "ωB97M-V": 145.5, "Hartree–Fock": 150.6, "MP2": 146.5, "CCSD(T)": 147.3, "ZBL": 163.1, "Kr–C": 103.0, "Molière": 130.5}, {"distance_Å": 1.3, "r²SCAN": 93.6, "LDA": 90.85, "PBE0": 93.8, "ωB97M-V": 94.22, "Hartree–Fock": 98.35, "MP2": 94.62, "CCSD(T)": 95.38, "ZBL": 110.4, "Kr–C": 64.73, "Molière": 79.78}, {"distance_Å": 1.4, "r²SCAN": 60.88, "LDA": 58.63, "PBE0": 61.12, "ωB97M-V": 61.47, "Hartree–Fock": 65.01, "MP2": 61.49, "CCSD(T)": 62.2, "ZBL": 76.05, "Kr–C": 40.98, "Molière": 49.08}, {"distance_Å": 1.5, "r²SCAN": 39.6, "LDA": 37.71, "PBE0": 39.88, "ωB97M-V": 40.19, "Hartree–Fock": 43.36, "MP2": 39.95, "CCSD(T)": 40.64, "ZBL": 53.23, "Kr–C": 26.09, "Molière": 30.35}, {"distance_Å": 1.6, "r²SCAN": 25.56, "LDA": 23.94, "PBE0": 25.88, "ωB97M-V": 26.16, "Hartree–Fock": 29.1, "MP2": 25.76, "CCSD(T)": 26.43, "ZBL": 37.79, "Kr–C": 16.69, "Molière": 18.85}, {"distance_Å": 1.8, "r²SCAN": 9.985, "LDA": 8.729, "PBE0": 10.37, "ωB97M-V": 10.63, "Hartree–Fock": 13.27, "MP2": 10.07, "CCSD(T)": 10.67, "ZBL": 19.73, "Kr–C": 6.913, "Molière": 7.354}, {"distance_Å": 2.0, "r²SCAN": 2.977, "LDA": 1.964, "PBE0": 3.404, "ωB97M-V": 3.655, "Hartree–Fock": 6.091, "MP2": 3.048, "CCSD(T)": 3.573, "ZBL": 10.71, "Kr–C": 2.9, "Molière": 2.905}, {"distance_Å": 2.2, "r²SCAN": -0.252, "LDA": -1.09, "PBE0": 0.188, "ωB97M-V": 0.412, "Hartree–Fock": 2.661, "MP2": -0.18, "CCSD(T)": 0.263, "ZBL": 5.974, "Kr–C": 1.229, "Molière": 1.159}, {"distance_Å": 2.4, "r²SCAN": -1.792, "LDA": -2.489, "PBE0": -1.36, "ωB97M-V": -1.179, "Hartree–Fock": 0.884, "MP2": -1.733, "CCSD(T)": -1.361, "ZBL": 3.404, "Kr–C": 0.525, "Molière": 0.466}], "closest_approach": {"about": "The turning point of a head-on collision with that energy in the centre-of-mass frame, by interpolating each method's energies.", "values": [{"energy_eV": 1, "distance_Å": {"r²SCAN": 2.104, "LDA": 2.048, "PBE0": 2.134, "ωB97M-V": 2.152, "Hartree–Fock": 2.38, "MP2": 2.109, "CCSD(T)": 2.141, "ZBL": 2.854, "Kr–C": 2.248, "Molière": 2.232}, "formulas'_errors_in_%_of_r²SCAN's_distance": {"ZBL": 35.6, "Kr–C": 6.9, "Molière": 6.1}, "of_the_methods_but_Hartree–Fock": {"spread_in_%_of_r²SCAN's_distance": 4.9, "against_ZBL": "all stop the atoms closer together"}}, {"energy_eV": 3, "distance_Å": {"r²SCAN": 1.999, "LDA": 1.957, "PBE0": 2.018, "ωB97M-V": 2.03, "Hartree–Fock": 2.174, "MP2": 2.002, "CCSD(T)": 2.026, "ZBL": 2.446, "Kr–C": 1.992, "Molière": 1.993}, "formulas'_errors_in_%_of_r²SCAN's_distance": {"ZBL": 22.3, "Kr–C": -0.3, "Molière": -0.3}, "of_the_methods_but_Hartree–Fock": {"spread_in_%_of_r²SCAN's_distance": 3.7, "against_ZBL": "all stop the atoms closer together"}}, {"energy_eV": 10, "distance_Å": {"r²SCAN": 1.8, "LDA": 1.775, "PBE0": 1.807, "ωB97M-V": 1.813, "Hartree–Fock": 1.873, "MP2": 1.801, "CCSD(T)": 1.814, "ZBL": 2.023, "Kr–C": 1.716, "Molière": 1.734}, "formulas'_errors_in_%_of_r²SCAN's_distance": {"ZBL": 12.4, "Kr–C": -4.7, "Molière": -3.6}, "of_the_methods_but_Hartree–Fock": {"spread_in_%_of_r²SCAN's_distance": 2.1, "against_ZBL": "all stop the atoms closer together"}}, {"energy_eV": 30, "distance_Å": {"r²SCAN": 1.564, "LDA": 1.551, "PBE0": 1.566, "ωB97M-V": 1.568, "Hartree–Fock": 1.592, "MP2": 1.566, "CCSD(T)": 1.571, "ZBL": 1.67, "Kr–C": 1.469, "Molière": 1.502}, "formulas'_errors_in_%_of_r²SCAN's_distance": {"ZBL": 6.8, "Kr–C": -6.1, "Molière": -3.9}, "of_the_methods_but_Hartree–Fock": {"spread_in_%_of_r²SCAN's_distance": 1.3, "against_ZBL": "all stop the atoms closer together"}}, {"energy_eV": 100, "distance_Å": {"r²SCAN": 1.285, "LDA": 1.278, "PBE0": 1.285, "ωB97M-V": 1.286, "Hartree–Fock": 1.296, "MP2": 1.287, "CCSD(T)": 1.289, "ZBL": 1.326, "Kr–C": 1.206, "Molière": 1.254}, "formulas'_errors_in_%_of_r²SCAN's_distance": {"ZBL": 3.2, "Kr–C": -6.1, "Molière": -2.4}, "of_the_methods_but_Hartree–Fock": {"spread_in_%_of_r²SCAN's_distance": 0.8, "against_ZBL": "all stop the atoms closer together"}}, {"energy_eV": 300, "distance_Å": {"r²SCAN": 1.038, "LDA": 1.034, "PBE0": 1.038, "ωB97M-V": 1.039, "Hartree–Fock": 1.044, "MP2": 1.04, "CCSD(T)": 1.041, "ZBL": 1.053, "Kr–C": 0.977, "Molière": 1.034}, "formulas'_errors_in_%_of_r²SCAN's_distance": {"ZBL": 1.5, "Kr–C": -5.9, "Molière": -0.4}, "of_the_methods_but_Hartree–Fock": {"spread_in_%_of_r²SCAN's_distance": 0.7, "against_ZBL": "all stop the atoms closer together"}}, {"energy_eV": 1000, "distance_Å": {"r²SCAN": 0.78, "LDA": 0.778, "PBE0": 0.78, "ωB97M-V": 0.78, "Hartree–Fock": 0.783, "MP2": 0.781, "CCSD(T)": 0.781, "ZBL": 0.793, "Kr–C": 0.744, "Molière": 0.803}, "formulas'_errors_in_%_of_r²SCAN's_distance": {"ZBL": 1.7, "Kr–C": -4.6, "Molière": 3.0}, "of_the_methods_but_Hartree–Fock": {"spread_in_%_of_r²SCAN's_distance": 0.5, "against_ZBL": "all stop the atoms closer together"}}, {"energy_eV": 3000, "distance_Å": {"r²SCAN": 0.573, "LDA": 0.573, "PBE0": 0.573, "ωB97M-V": 0.573, "Hartree–Fock": 0.574, "MP2": 0.574, "CCSD(T)": 0.574, "ZBL": 0.588, "Kr–C": 0.555, "Molière": 0.605}, "formulas'_errors_in_%_of_r²SCAN's_distance": {"ZBL": 2.6, "Kr–C": -3.1, "Molière": 5.5}, "of_the_methods_but_Hartree–Fock": {"spread_in_%_of_r²SCAN's_distance": 0.3, "against_ZBL": "all stop the atoms closer together"}}]}, "momentum_transfer_cross_section": {"about": "The classical scattering integral of 1 − cos θ over the impact area, at that energy in the centre-of-mass frame, by our own quadrature. A calculated curve counts only where it's positive, so the pair's attraction is left out. The nuclear stopping is the energy that the moving atom loses to one at rest, integrated over the impact area, and so is that area times half its loss in a head-on collision. It's for the elements' mean masses, and leaves out electronic stopping.", "values": [{"energy_eV": 100, "area_Å²": {"r²SCAN": 5.88, "LDA": 5.82, "PBE0": 5.89, "ωB97M-V": 5.89, "MP2": 5.9, "CCSD(T)": 5.92, "ZBL": 6.32, "Kr–C": 5.14, "Molière": 5.49}, "formulas'_errors_in_%_of_r²SCAN's_area": {"ZBL": 7.4, "Kr–C": -12.7, "Molière": -6.8}, "nuclear_stopping": {"Cs on Au": {"energy_in_the_laboratory_eV": 167, "eV_Å²": {"r²SCAN": 474.0, "ZBL": 509.0}}, "Au on Cs": {"energy_in_the_laboratory_eV": 248, "eV_Å²": {"r²SCAN": 703.0, "ZBL": 755.0}}}}, {"energy_eV": 300, "area_Å²": {"r²SCAN": 3.92, "LDA": 3.89, "PBE0": 3.92, "ωB97M-V": 3.92, "MP2": 3.93, "CCSD(T)": 3.94, "ZBL": 4.05, "Kr–C": 3.45, "Molière": 3.81}, "formulas'_errors_in_%_of_r²SCAN's_area": {"ZBL": 3.4, "Kr–C": -11.9, "Molière": -2.7}, "nuclear_stopping": {"Cs on Au": {"energy_in_the_laboratory_eV": 502, "eV_Å²": {"r²SCAN": 947.0, "ZBL": 979.0}}, "Au on Cs": {"energy_in_the_laboratory_eV": 745, "eV_Å²": {"r²SCAN": 1400.0, "ZBL": 1450.0}}}}, {"energy_eV": 1000, "area_Å²": {"r²SCAN": 2.31, "LDA": 2.29, "PBE0": 2.3, "ωB97M-V": 2.31, "MP2": 2.32, "CCSD(T)": 2.32, "ZBL": 2.36, "Kr–C": 2.07, "Molière": 2.38}, "formulas'_errors_in_%_of_r²SCAN's_area": {"ZBL": 2.2, "Kr–C": -10.3, "Molière": 3.1}, "nuclear_stopping": {"Cs on Au": {"energy_in_the_laboratory_eV": 1675, "eV_Å²": {"r²SCAN": 1860.0, "ZBL": 1900.0}}, "Au on Cs": {"energy_in_the_laboratory_eV": 2482, "eV_Å²": {"r²SCAN": 2750.0, "ZBL": 2810.0}}}}, {"energy_eV": 3000, "area_Å²": {"r²SCAN": 1.29, "LDA": 1.29, "PBE0": 1.29, "ωB97M-V": 1.29, "MP2": 1.29, "CCSD(T)": 1.29, "ZBL": 1.34, "Kr–C": 1.19, "Molière": 1.41}, "formulas'_errors_in_%_of_r²SCAN's_area": {"ZBL": 4.0, "Kr–C": -7.5, "Molière": 9.3}, "nuclear_stopping": {"Cs on Au": {"energy_in_the_laboratory_eV": 5024, "eV_Å²": {"r²SCAN": 3120.0, "ZBL": 3240.0}}, "Au on Cs": {"energy_in_the_laboratory_eV": 7446, "eV_Å²": {"r²SCAN": 4620.0, "ZBL": 4810.0}}}}]}, "electronic_states": {"about": "In r²SCAN. The screening is the energy as a share of the bare nuclei's repulsion. The spin is the excess of electrons with one spin over those with the other, or 2S. Where S² is well over S(S + 1), the determinant mixes several spin states, and its spin needn't be the true ground state's. Other methods' spins are given where their lowest configuration's differs. A dipole is positive if the second atom's end is. The next configuration's energy is over the lowest's, and is given only where one that was run lies within 1 eV. It has to differ in its numbers of σ, π, δ or φ electrons, or of doubly filled orbitals.", "values": [{"distance_Å": 0.4, "screening": 0.0582, "electrons": "46 σ, 54 π, 26 δ, 8 φ", "spin": 4, "S²": 6.01, "highest_filled_level_eV": -4.14, "dipole_D": -2.44, "next_configuration_eV": 0.71, "starts_tried": 18}, {"distance_Å": 0.45, "screening": 0.0459, "electrons": "46 σ, 54 π, 26 δ, 8 φ", "spin": 4, "S²": 6.01, "highest_filled_level_eV": -4.34, "dipole_D": -3.23, "next_configuration_eV": 0.62, "starts_tried": 24}, {"distance_Å": 0.5, "screening": 0.0369, "electrons": "46 σ, 53 π, 27 δ, 8 φ", "spin": 2, "S²": 2.01, "highest_filled_level_eV": -3.81, "dipole_D": -0.81, "spin_in_other_methods": {"LDA": 0, "MP2": 0, "CCSD(T)": 0}, "next_configuration_eV": 0.27, "starts_tried": 22}, {"distance_Å": 0.6, "screening": 0.0248, "electrons": "46 σ, 54 π, 26 δ, 8 φ", "spin": 4, "S²": 6.01, "highest_filled_level_eV": -4.59, "dipole_D": -2.48, "starts_tried": 38}, {"distance_Å": 0.7, "screening": 0.0167, "electrons": "46 σ, 56 π, 26 δ, 6 φ", "spin": 4, "S²": 6.01, "highest_filled_level_eV": -1.76, "dipole_D": -2.15, "next_configuration_eV": 0.11, "starts_tried": 29}, {"distance_Å": 0.8, "screening": 0.0116, "electrons": "47 σ, 57 π, 26 δ, 4 φ", "spin": 4, "S²": 6.01, "highest_filled_level_eV": -2.61, "dipole_D": 1.35, "next_configuration_eV": 0.35, "starts_tried": 28}, {"distance_Å": 0.9, "screening": 0.00815, "electrons": "50 σ, 56 π, 24 δ, 4 φ", "spin": 0, "S²": 0.0, "highest_filled_level_eV": -3.07, "dipole_D": 0.98, "spin_in_other_methods": {"Hartree–Fock": 2}, "next_configuration_eV": 0.71, "starts_tried": 17}, {"distance_Å": 1.0, "screening": 0.0057, "electrons": "50 σ, 56 π, 24 δ, 4 φ", "spin": 0, "S²": 0.0, "highest_filled_level_eV": -3.15, "dipole_D": -2.22, "starts_tried": 14}, {"distance_Å": 1.1, "screening": 0.00398, "electrons": "50 σ, 56 π, 24 δ, 4 φ", "spin": 0, "S²": 0.0, "highest_filled_level_eV": -3.19, "dipole_D": -3.95, "starts_tried": 12}, {"distance_Å": 1.2, "screening": 0.00278, "electrons": "50 σ, 56 π, 24 δ, 4 φ", "spin": 0, "S²": 0.0, "highest_filled_level_eV": -3.2, "dipole_D": -4.81, "starts_tried": 8}, {"distance_Å": 1.3, "screening": 0.00194, "electrons": "50 σ, 56 π, 24 δ, 4 φ", "spin": 0, "S²": 0.0, "highest_filled_level_eV": -3.21, "dipole_D": -5.24, "starts_tried": 8}, {"distance_Å": 1.4, "screening": 0.00136, "electrons": "50 σ, 56 π, 24 δ, 4 φ", "spin": 0, "S²": 0.0, "highest_filled_level_eV": -3.22, "dipole_D": -5.47, "starts_tried": 8}, {"distance_Å": 1.5, "screening": 0.000949, "electrons": "50 σ, 56 π, 24 δ, 4 φ", "spin": 0, "S²": 0.0, "highest_filled_level_eV": -3.24, "dipole_D": -5.63, "starts_tried": 8}, {"distance_Å": 1.6, "screening": 0.000654, "electrons": "50 σ, 56 π, 24 δ, 4 φ", "spin": 0, "S²": 0.0, "highest_filled_level_eV": -3.27, "dipole_D": -5.75, "starts_tried": 8}, {"distance_Å": 1.8, "screening": 0.000287, "electrons": "50 σ, 56 π, 24 δ, 4 φ", "spin": 0, "S²": 0.0, "highest_filled_level_eV": -3.41, "dipole_D": -5.94, "starts_tried": 8}, {"distance_Å": 2.0, "screening": 9.52e-05, "electrons": "50 σ, 56 π, 24 δ, 4 φ", "spin": 0, "S²": 0.0, "highest_filled_level_eV": -3.64, "dipole_D": -6.14, "starts_tried": 8}, {"distance_Å": 2.2, "screening": -8.87e-06, "electrons": "50 σ, 56 π, 24 δ, 4 φ", "spin": 0, "S²": 0.0, "highest_filled_level_eV": -3.9, "dipole_D": -6.47, "starts_tried": 8}, {"distance_Å": 2.4, "screening": -6.87e-05, "electrons": "50 σ, 56 π, 24 δ, 4 φ", "spin": 0, "S²": 0.0, "highest_filled_level_eV": -4.1, "dipole_D": -6.98, "starts_tried": 7}]}, "convergence_with_the_basis": [{"distance_Å": 0.6, "r²SCAN_eV": {"double_zeta": 2635.1, "triple_zeta": 2581.9, "quadruple_zeta": 2568.0}, "triple_over_quadruple_in_%": 0.5}, {"distance_Å": 1.0, "r²SCAN_eV": {"double_zeta": 364.9, "triple_zeta": 356.7, "quadruple_zeta": 354.5}, "triple_over_quadruple_in_%": 0.6}, {"distance_Å": 1.6, "r²SCAN_eV": {"double_zeta": 26.21, "triple_zeta": 25.56, "quadruple_zeta": 25.31}, "triple_over_quadruple_in_%": 1.0}, {"distance_Å": 2.0, "r²SCAN_eV": {"double_zeta": 3.178, "triple_zeta": 2.977, "quadruple_zeta": 2.91}, "triple_over_quadruple_in_%": 2.3}], "against_VASP": {"about": "How close VASP's PAW files can come. These are other runs than those above: r²SCAN without spin and with Fermi smearing of 0.3 eV, for the pair and its atoms, so that both codes treat spin and occupations alike. The values are free energies. VASP had its PBE-made files, a cubic box of 11 Å and the stated cutoff. Its error is against PySCF with all electrons, and includes those of its frozen cores, its overlapping spheres, its cutoff and its box, and that of PySCF's basis. The box's reached 3.5% in tests with Cs, at 3 eV. VASP's error is given as a percentage only where the all-electron repulsion is over 3 eV. A null is a run that didn't converge or finish, as VASP's may not where its spheres overlap far.", "values": [{"distance_Å": 1.1, "all_electrons_eV": 226.4, "VASP_eV": {"Cs_sv and Au at 400 eV": 204.0, "Cs_sv_GW and Au_sv_GW at 900 eV": 242.9}, "error_in_%": {"Cs_sv and Au at 400 eV": -9.9, "Cs_sv_GW and Au_sv_GW at 900 eV": 7.3}}, {"distance_Å": 1.2, "all_electrons_eV": 145.0, "VASP_eV": {"Cs_sv and Au at 400 eV": 144.4, "Cs_sv_GW and Au_sv_GW at 900 eV": 171.0}, "error_in_%": {"Cs_sv and Au at 400 eV": -0.4, "Cs_sv_GW and Au_sv_GW at 900 eV": 17.9}}, {"distance_Å": 1.3, "all_electrons_eV": 93.83, "VASP_eV": {"Cs_sv and Au at 400 eV": 100.6, "Cs_sv_GW and Au_sv_GW at 900 eV": 117.8}, "error_in_%": {"Cs_sv and Au at 400 eV": 7.2, "Cs_sv_GW and Au_sv_GW at 900 eV": 25.6}}, {"distance_Å": 1.4, "all_electrons_eV": 61.11, "VASP_eV": {"Cs_sv and Au at 400 eV": 68.76, "Cs_sv_GW and Au_sv_GW at 900 eV": 78.62}, "error_in_%": {"Cs_sv and Au at 400 eV": 12.5, "Cs_sv_GW and Au_sv_GW at 900 eV": 28.6}}, {"distance_Å": 1.5, "all_electrons_eV": 39.83, "VASP_eV": {"Cs_sv and Au at 400 eV": 46.05, "Cs_sv_GW and Au_sv_GW at 900 eV": 50.63}, "error_in_%": {"Cs_sv and Au at 400 eV": 15.6, "Cs_sv_GW and Au_sv_GW at 900 eV": 27.1}}, {"distance_Å": 1.6, "all_electrons_eV": 25.8, "VASP_eV": {"Cs_sv and Au at 400 eV": 30.23, "Cs_sv_GW and Au_sv_GW at 900 eV": 31.55}, "error_in_%": {"Cs_sv and Au at 400 eV": 17.2, "Cs_sv_GW and Au_sv_GW at 900 eV": 22.3}}, {"distance_Å": 1.8, "all_electrons_eV": 10.24, "VASP_eV": {"Cs_sv and Au at 400 eV": 12.24, "Cs_sv_GW and Au_sv_GW at 900 eV": 11.52}, "error_in_%": {"Cs_sv and Au at 400 eV": 19.5, "Cs_sv_GW and Au_sv_GW at 900 eV": 12.5}}, {"distance_Å": 2.0, "all_electrons_eV": 3.242, "VASP_eV": {"Cs_sv and Au at 400 eV": 4.186, "Cs_sv_GW and Au_sv_GW at 900 eV": 3.626}, "error_in_%": {"Cs_sv and Au at 400 eV": 29.1, "Cs_sv_GW and Au_sv_GW at 900 eV": 11.8}}, {"distance_Å": 2.2, "all_electrons_eV": 0.019, "VASP_eV": {"Cs_sv and Au at 400 eV": 0.497, "Cs_sv_GW and Au_sv_GW at 900 eV": 0.181}}, {"distance_Å": 2.4, "all_electrons_eV": -1.518, "VASP_eV": {"Cs_sv and Au at 400 eV": -1.256, "Cs_sv_GW and Au_sv_GW at 900 eV": -1.411}}]}, "notes_on_the_results": {"doubts": ["At 0.8 Å a coupled-cluster amplitude is over 0.25, so one determinant describes the pair poorly, and MP2 and CCSD(T) are less sure there."]}, "run_times": ["a free atom's levels in PySCF, in r²SCAN and then Hartree–Fock, to choose its frozen core, 2 runs (1 atoms): 6 to 28 s each on 16 vCPUs (AMD EPYC).", "all-electron runs of a free atom in PySCF: a search of its configurations in r²SCAN, and then LDA, PBE0, ωB97M-V, Hartree–Fock, MP2 and CCSD(T), 2 runs (1 atoms): 43 to 216 s each on 16 vCPUs (AMD EPYC).", "all-electron runs of the pair at each distance in PySCF: a search of its configurations in r²SCAN, and then LDA, PBE0, ωB97M-V, Hartree–Fock, MP2 and CCSD(T) (2 atoms): 13,564 s on 32 vCPUs (Intel Xeon).", "a search of the pair's configurations, in all-electron Hartree–Fock in PySCF (2 atoms): 1,534 s on 32 vCPUs (AMD EPYC).", "all-electron runs of a free atom in PySCF, from each high-spin filling of its s and d orbitals: r²SCAN, LDA, PBE0, ωB97M-V, Hartree–Fock, MP2 and CCSD(T) (1 atoms): 109 s on 16 vCPUs (AMD EPYC).", "all-electron r²SCAN single points without spin in PySCF, of the pair and its atoms (2 atoms): 479 s on 16 vCPUs (AMD EPYC)."]}